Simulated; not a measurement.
{"formula": "CaIn4Sn", "space_group": "Cmcm", "property": "Bader charges", "method": {"name": "r²SCAN, with Bader's analysis of the density", "program": "our DFT code", "known_error": "In our tests on over 100 crystals, our DFT code's and VASP's mean charges of an element differed by 0.01 e in the median, and by about 0.3 e at most, in perchlorates, where our DFT code's match a calculation with all the electrons."}, "notes": ["A Bader charge is not an oxidation state: in a salt it's usually smaller, and in an alloy it also counts how the atoms share the space.", "Our own script averages the atoms' charges, and gives any maximum of the density on a bond between two like atoms of a non-metal or metalloid to those atoms.", "Electrons between the atoms, as in an electride, count as an atom's unless the density has a maximum there.", "The values leave out spin–orbit coupling.", "The remaining notes are on the crystal's structure and ground state.", "r²SCAN puts grey tin, the reference for Sn, about 0.1 eV per atom too far below white tin, the metal (against the real difference in Mehl et al., arXiv:2010.07168). So a metal's formation energy can be about 0.1 eV too high for each Sn atom, as our fit to measured intermetallics also finds, with a wide scatter. That changes its energy above the hull only where elemental Sn is a competing phase."], "structure": {"cell": {"a": 6.44, "b": 18.159, "c": 5.405}, "sites": [["Ca", "4c", 0, 0.1227, 0.25], ["In", "8g", 0.2474, 0.4548, 0.25], ["In", "8g", 0.2528, 0.2866, 0.25], ["Sn", "4c", 0, 0.6094, 0.25]], "relaxed_in": "r²SCAN", "starting_structure": "a calculated one from the Alexandria database"}, "values": {"mean_charges_e": {"Ca": 1.33, "In": -0.23, "Sn": -0.4}, "mean_basin_volumes_Å3": {"Ca": 15.1, "In": 28.1, "Sn": 30.7}}, "ground_state": {"method": "r²SCAN", "program": "our DFT code", "energy_above_hull_meV_per_atom": 64, "magnetic_order": "none"}, "run_times": {"this_property": ["Our DFT code, r²SCAN single point with Bader charges (12 atoms, 280 k-points): 12 s on 16 vCPUs (AMD EPYC)."]}}